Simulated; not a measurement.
{"formula": "Sc2Pd3Al", "space_group": "P-3m1", "property": "orbital make-up of the electronic states", "method": {"name": "r²SCAN, with Löwdin's projections of the states", "program": "our DFT code", "known_error": "In our tests on 61 crystals, our DFT code and VASP agreed within 0.05 eV on a centre and 1 point on a share nine times in ten, but another choice of orbitals often changes a share by 10 to 60% of itself, and typically moves a centre by 0.1 eV, or by 0.3 for an early metal's d and 0.7 for a metal's p."}, "notes": ["Our DFT code projects the states on free atoms' orbitals, made orthogonal by Löwdin's method, and our own script averages over energy, so counts and shares are approximate.", "A shell's centre is the mean energy of the middle 80% of its filled states, over all its element's atoms, and its marks are the means around their 10% and 90% points. Its count includes its share of the bonds, so a formally empty shell has one too.", "Energies are from the Fermi level, and states are counted down to −12 eV, or −17 for Sc 3d and Al 3p. A shell may have gaps between its marks, so its centre is a mean and needn't be a level. Weight in a distant band can pull a mark far out, and the centre too.", "Densities of states are of both spins, and are converged to about 5%, except beside narrow peaks and in dips. Those at the Fermi level are averaged over about 0.1 eV, so beside a steep edge they take in its tail.", "The rest of the states lies in shells that aren't named, such as most elements' outer s, or in no orbital, as between the atoms. Most metals' empty p shells aren't projected on, so their neighbours' counts and shares take in part of that weight.", "The d shell of Sc is wide enough to take in part of the neighbours' states, so its weight in the filled states and at the Fermi level can be too high."], "structure": {"cell": {"a": 4.543, "c": 11.145}, "sites": [["Sc", "1a", 0, 0, 0], ["Sc", "1b", 0, 0, 0.5], ["Sc", "2d", "1/3", "2/3", 0.1767], ["Pd", "2c", 0, 0, 0.2563], ["Pd", "2d", "1/3", "2/3", 0.4223], ["Pd", "2d", "1/3", "2/3", 0.9092], ["Al", "2d", "1/3", "2/3", 0.6648]], "relaxed_in": "r²SCAN", "starting_structure": "a calculated one from the Alexandria database"}, "values": {"filled_shells": {"Sc 3d": {"electrons_per_atom": 1.7, "centre_eV": -2.66, "lower_mark_eV": -5.0, "upper_mark_eV": -0.3}, "Pd 4d": {"electrons_per_atom": 9.3, "centre_eV": -3.73, "lower_mark_eV": -4.8, "upper_mark_eV": -2.4}, "Al 3p": {"electrons_per_atom": 2.5, "centre_eV": -3.09, "lower_mark_eV": -5.4, "upper_mark_eV": -0.4}}, "states_at_the_fermi_level_per_eV_per_atom": 0.54, "mean_states_per_eV_per_atom_in_ranges_from_the_fermi_level": {"−1.5 to 0 eV": 0.45, "−0.3 to 0 eV": 0.45, "0 to 0.3 eV": 0.59, "0 to 1.5 eV": 0.65}, "shares_at_the_fermi_level_percent": {"Sc 3d": 41, "Pd 4d": 22, "Al 3p": 17, "the rest": 20}, "states_at_the_fermi_level_per_eV_per_atom_of_its_element": {"Sc 3d": 0.67, "Pd 4d": 0.24, "Al 3p": 0.56}}, "ground_state": {"method": "r²SCAN", "program": "our DFT code", "energy_above_hull_meV_per_atom": 14, "magnetic_order": "none"}, "notes_on_the_results": {"notes": ["Within 1.5 eV of the Fermi level the density of states, per eV and atom and averaged over about 0.1 eV, is highest (0.89) at +0.80 eV. It stays above half of that from +0.63 to +1.43 eV. Within 1.5 eV of the Fermi level it is lowest (0.21) at −1.35 eV."]}, "run_times": {"this_property": ["Our DFT code, r²SCAN single point with density of states (12 atoms, 324 k-points, 1,734-point k-mesh for the density of states): 20 s on 16 vCPUs (AMD EPYC)."]}}